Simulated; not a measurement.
{"formula": "C12H12N6O8", "space_group": "P2_1/c", "property": "refractive index and optical absorption", "method": {"name": "r²SCAN+rVV10 by independent particles, moved to HSE06's gap, without excitons, local fields, phonons or spin–orbit coupling", "program": "dft", "known_error": "In our tests on three crystals of molecules or rare-gas atoms the refractive index was 6 to 9% too high, partly because their relaxed cells are denser than the measured ones."}, "notes": ["Local fields, which are strong in a molecule or a molecular ion, would lower the index most along its bonds, and can halve the birefringence, though they hardly changed a carbonate's.", "The onsets rest on HSE06's gap, which is too narrow in such crystals, and leave out excitons, which lower a real edge and so take back much of that error, or reverse it. In our two tests, that gap lay 0.3 and 0.4 eV above the measured edge of absorption.", "Coordinates of k are in the reciprocal axes of the conventional cell.", "The remaining notes are on the crystal's structure and ground state.", "In a crystal of molecules, the gap in r²SCAN+rVV10 was typically 35 to 45% narrower than by G₀W₀ in our tests."], "structure": {"cell": {"a": 5.175, "b": 6.324, "c": 21.667, "beta": 99.14}, "sites": [["C", "4e", 0.0546, 0.2311, 0.3337], ["C", "4e", 0.1376, 0.5769, 0.3837], ["C", "4e", 0.3149, 0.8687, 0.8376], ["C", "4e", 0.3248, 0.0065, 0.5401], ["C", "4e", 0.3675, 0.1814, 0.506], ["C", "4e", 0.3955, 0.0496, 0.8004], ["H", "4e", 0.135, 0.6438, 0.5984], ["H", "4e", 0.1896, 0.0075, 0.5735], ["H", "4e", 0.2094, 0.7452, 0.3044], ["H", "4e", 0.2717, 0.1689, 0.0109], ["H", "4e", 0.2962, 0.1528, 0.2696], ["H", "4e", 0.4879, 0.7148, 0.3607], ["O", "4e", 0.0677, 0.5655, 0.1711], ["O", "4e", 0.0933, 0.6986, 0.4244], ["O", "4e", 0.4126, 0.656, 0.5647], ["O", "4e", 0.4172, 0.5426, 0.7277], ["N", "4e", 0.0156, 0.1159, 0.8763], ["N", "4e", 0.246, 0.2275, 0.7978], ["N", "4e", 0.4564, 0.6761, 0.0341]], "relaxed_in": "r²SCAN+rVV10", "starting_structure": "a measured one from the Crystallography Open Database"}, "values": {"refractive_index_at_long_wavelengths": 1.78, "electronic_permittivity": 3.18, "refractive_index_at_589_nm": 1.85, "refractive_index_at_589_nm_by_polarisation": {"at 45° from a": 1.56, "at 36° from c": 1.93, "along b": 2.04}, "birefringence_at_long_wavelengths": 0.394, "birefringence_at_589_nm": 0.477, "abbe_number": 13, "onset_of_direct_absorption_at_1_per_μm_eV": 3.53, "onset_above_band_gap_eV": 0.03, "onset_of_direct_absorption_at_10_per_μm_eV": 3.53, "direct_absorption_at_589_nm_per_μm": 0, "efficiency_of_an_ideal_solar_cell_0.5_μm_thick_by_direct_absorption_percent": 1.2}, "ground_state": {"method": "r²SCAN+rVV10", "program": "dft", "energy_above_hull_meV_per_atom": 236, "magnetic_order": "none"}, "notes_on_the_results": {"notes": ["Every transition is moved up by 0.81 eV, which makes the least direct gap 3.53 eV, as in HSE06. The band gap in HSE06 is 3.49 eV, and without phonons nothing is absorbed between the two.", "The transition across r²SCAN+rVV10's least direct gap, at the zone-boundary point k = (0.5, 0.5, 0), is allowed: its Kane energy 2|p|²/m is 1.13 eV, as a mean over polarisations. Several states lie at each end, and the Kane energy is summed over those at one end.", "Some polarisation reaches 1 per μm at 3.53 eV, and at 4.50 eV all of them do, a spread of 0.98 eV. The first polarisation lies along b and the last at 36° from c, 90° apart.", "Up to 11 eV, the mean ε₂, smoothed by 0.1 eV, has peaks of 4.0 at 3.8 eV, 0.79 at 4.6 eV, 4.1 at 6.3 eV and 2.1 at 9.1 eV.", "The remaining notes are on the crystal's structure and ground state.", "Its volume ends 7% smaller than in the measured structure from which it began. The calculation leaves out thermal and zero-point expansion."]}, "run_times": {"this_property": ["HSE06 single point with band energies (76 atoms, 18 k-points, bands at 7 k-points): 48 s on 32 vCPUs (Intel Xeon).", "r²SCAN+rVV10 single point with independent-particle optics (76 atoms, 24 k-points, 12-point k-mesh for the optics, 313 bands, k·p interpolation between the k-points): 49 s on 16 vCPUs (Intel Xeon).", "r²SCAN+rVV10 single point with independent-particle optics (76 atoms, 24 k-points, 1 k-point for the optics, 104 empty bands): 53 s on 16 vCPUs (Intel Xeon).", "Together these used 53 vCPU-minutes."]}}